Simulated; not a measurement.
{"step": "SiH3Cl* → SiH3* + Cl*", "covered_by": "F*, 12 in the cell, or 12.3 a nm²", "face": "CsCl-type RuSi(110)", "about": "Part of a network of reactions for the thermal atomic layer deposition of RuSi on itself. The slab was cut from the crystal at rev-vdW-DF2's lattice (a = 2.931 Å), and is 6.3 Å thick, with its lowest 50% of atoms held and Ru and Si outermost. In rev-vdW-DF2 it had the lowest surface energy of 8 endings of 5 low-index faces that aren't polar, each in its smallest cell, at chemical potentials midway between those of the film's equilibria with its two neighbouring solids. In rev-vdW-DF2's tests of this slab with Cl, CO and an adatom, a finer k-mesh than the energies' moved an energy of adsorption by up to 0.03 eV (1.5%), a wider cell (where the site was the same) by 0.02 eV (1.1%), and more held layers by 0.04 eV (2.2%), where the percentages are of those energies' mean size. The film is taken to be this form of the crystal, though it may grow in another, or be amorphous.", "method": "Plane-wave PAW DFT in our DFT code. rev-vdW-DF2 made the structures and vibrations, from starts that learned potentials proposed, and r²SCAN+rVV10, optB88-vdW and RPBE are single points on those structures. optB88-vdW is close kin to rev-vdW-DF2, so their agreement shows little. RPBE has no dispersion, so it binds large fragments too weakly, to the slab and to each other. A star marks what is adsorbed. Energies are electronic, with no zero-point energy unless they say so. PET-MAD ran with D3 dispersion. The slab is Ru32Si32, with its lowest 32 atoms held, in a cell of 0.97 nm² by 22.5 Å, with a dipole correction. Its k-mesh is 2×2 shifted for structures and 3×3 for energies, which are extrapolated from a Gaussian smearing of 0.2 eV. Each energy had a search for lower electronic states. rev-vdW-DF2's also tested for a magnet, and the other methods have spin only where it found one. In a bond or a structure the slab's atoms are marked (s) and the layer's (l), and z is from the slab's highest atom under the layer alone. Atoms count as bonded within 1.22 times the sum of their covalent radii plus 0.1 Å, and hollows of different stacking aren't told apart. Wavenumbers are with the slab held still, so by the reduced mass the stretch of a bond to one of its atoms is too low, by up to about half where that atom is much the lighter. The layer is held still too, so the stretch of a heavy atom's bond to one of its light atoms can be several times too low. The layer's copies are spectators, and whatever the equation names is added to them. Every structure has that same count, which stay whole on the slab but are arranged anew, and its energy is taken against the layer alone, as its own search arranged it, which needn't be the lowest way. What is added can squeeze the spectators into the rest of a small cell, which can cost more than on a wide face at this coverage. Only a metal atom that is added, bare or in a complex, may bond to spectators, and not if one of its ligands is their like. Any other bond to one counts as another species, and so as another step. Whether such a layer would form, or last at a process's temperature, isn't tested here. Each reactant and product is at its lowest found, in a cell of its own with the whole layer. But SiH3Cl* was sought by landing the free molecule, so a lower form may lie behind a barrier. A path may pass through such a form, and the values still count from the given one.", "the_layer_alone_in_rev-vdW-DF2": {"copies_by_their_bonds": {"F to 1 Si": 10, "F to 1 Ru and 1 Si": 2}, "it_rebuilds_the_face": "It moves atoms of the slab by up to about 1.7 Å."}, "search": "The learned potential PET-MAD began 18 scans and 40 guesses with the bonds half made, tried tops in 112 further arrangements of the spectators, and refined the lowest. Another search began from a low pose of SiH3Cl* that DFT had relaxed, and DFT also tried pulling that apart. DFT tried only the lowest few paths, and a lower one may exist. Moves between sites, of the spectators too, are taken to be faster than the step.", "known_errors": ["Against 15 barriers of small molecules on Ru, Rh, Ir and NiAl, derived from measurements (three are those of functionals that match molecular beams, one of them RPBE), the mean absolute error was 0.41 eV (46% of the mean size) in rev-vdW-DF2, 0.50 (55%) in r²SCAN+rVV10, 0.35 (39%) in optB88-vdW and 0.16 (18%) in RPBE. On average rev-vdW-DF2 put the 7 from the gas 0.56 eV (77%) too low, the 5 splittings on the surface 0.29 eV (31%) too low and the 3 recombinations 0.28 eV (22%) too high. In rev-vdW-DF2, 29 differences between them of over 0.2 eV (0.87 on average) were 58% off, and 86% had the right sign. So rev-vdW-DF2 missed our pass mark (0.2 eV and 25%, with differences under 50% off and 85% right in sign). RPBE met it. Trends between faces are barely tested. No measured case had a halogen, a precursor or a large ligand, or was on Mo or a silicide.", "That check is of clean faces. Among spectators only two values were checked, water's binding among O on Ru and CO's barrier to burning among O on Rh (with 0.44 of a layer, against the measured 0.5), and the mean absolute error was 0.18 eV (20% of the mean size) in rev-vdW-DF2, 0.33 (37%) in r²SCAN+rVV10, 0.18 (21%) in optB88-vdW and 0.27 (30%) in RPBE. These are too few for a pass.", "A lower arrangement may exist. A fragment that is no step's reactant has seldom had such a start.", "Of 161 random states and tops on covered faces, a search twice as long from another seed found one lower by over 0.1 eV for 29 (18%), by 1.12 eV at most, and only a higher one for 25. It found one for 1 of the 2 that had none.", "In 14 random cases with no spin in the narrower cells, VASP's r²SCAN+rVV10 gave the saddles' heights over their two ends within 0.008 eV of this program's on average (1.0% of their mean size), and 0.04 eV at worst."], "outcome": "On the lowest proposed path DFT couldn't converge this step's saddle, so the barrier is only an estimate, which may be too high or too low. The top is no stationary point: DFT relaxed it with its reacting coordinates held where PET-MAD's path was highest, and with springs on any other bond within the adsorbate that was about to part. ", "top_above_the_free_molecule_eV": {"clean": {"rev-vdW-DF2": -0.89, "r²SCAN+rVV10": -1.03, "optB88-vdW": -0.66, "RPBE": 0.08}}, "top_above_the_products_eV": {"clean": {"rev-vdW-DF2": 0.46, "r²SCAN+rVV10": 0.44, "optB88-vdW": 0.54, "RPBE": 0.54}}, "in_rev-vdW-DF2": {"apart": {"Cl*": "Cl to 2 Ru and 1 Si", "SiH3*": "Si to 2 Ru and 1 Si; H to 1 Ru"}, "at_the_top": {"bonds_to_the_slab_Å": {"Si1–Ru(s)": [2.38], "H4–Ru(s)": [1.65], "Cl5–Ru(s)": [2.42]}, "own_bonds_Å": {"Si1–H2": 1.48, "Si1–H3": 1.48, "Si1–H4": 1.77}, "bader_charge_e": 0.12, "bader_charges_e": {"Si1": 1.97, "H2": -0.59, "H3": -0.57, "H4": -0.27, "Cl5": -0.42}, "work_function_eV": {"the_layer_alone": 7.04, "with_it": 6.4}, "wavenumbers_cm-1": "181i 135 150 190 243 291 360 455 607 638 971 979 1879 2206 2249", "to_the_nearest_spectators_Å": ["H4–F(l) 2.12", "Si1–F(l) 2.89", "Si1–F(l) 2.91"], "structure_Å": "Si1 0.00 0.00 0.89; H2 1.18 -0.25 1.76; H3 -1.07 0.65 1.67; H4 0.40 -1.43 -0.07; Cl5 -1.82 -2.48 1.00; Ru(s) -0.11 -0.62 -1.40; Ru(s) -1.86 -2.88 -1.38; F(l) 1.01 -3.36 0.56; F(l) -2.81 0.22 0.25; F(l) 0.77 2.66 1.80"}}, "notes": ["In rev-vdW-DF2 the reactant's state has a rearranged layer and slab, which by themselves lie 0.50 eV below those against which the top is taken. The path wasn't joined to it, so no energy or rate is taken from that state."], "notes_on_the_results": {"doubts": ["Cl*, with the layer, moves an atom of the slab by about 2.26 Å, so it doesn't simply lie on the face as that was cut.", "SiH3*, with the layer, moves an atom of the slab by about 2.1 Å, so it doesn't simply lie on the face as that was cut.", "The top, with the layer, moves an atom of the slab by about 2.13 Å, so it doesn't simply lie on the face as that was cut.", "Another path has a saddle in rev-vdW-DF2, at +1.74 eV from this top."]}, "run_times": ["a search for a fragment's layers with the learned potential PET-MAD (84 atoms): 1,757 s on 16 vCPUs (AMD EPYC).", "anneals by molecular dynamics, and relaxations with a learned potential, and not DFT (76 atoms): 115 s on one shared H100.", "relaxations with a learned potential, and not DFT (76 atoms): 3 s on one shared H100.", "rev-vdW-DF2 relaxation of a slab in our DFT code, 5 runs (76 atoms): 64 to 140 s each on 16 vCPUs (AMD EPYC, Intel Xeon).", "rev-vdW-DF2 single point on a slab in our DFT code, with a search for lower electronic states, 5 runs (76 to 81 atoms): 27 to 330 s each on 16 vCPUs (AMD EPYC, Intel Xeon).", "a search for a fragment's poses with the learned potential PET-MAD (69 atoms): 256 s on 16 vCPUs (AMD EPYC).", "a search for a step's saddles with the learned potential PET-MAD, 3 runs (69 to 81 atoms): 614 to 2,405 s each on 16 vCPUs (AMD EPYC, Intel Xeon).", "a search for a fragment's poses among spectators with the learned potential PET-MAD (81 atoms): 1,368 s on 16 vCPUs (Intel Xeon).", "rev-vdW-DF2 search for a saddle and its ends in our DFT code, with the learned potential PET-MAD choosing the steps, 3 runs (81 atoms): 336 to 1,485 s each on 16 vCPUs (AMD EPYC, Intel Xeon).", "r²SCAN+rVV10 single point on a slab in our DFT code, with a search for lower electronic states, 3 runs (76 to 81 atoms): 102 to 203 s each on 16 vCPUs (AMD EPYC, Intel Xeon).", "optB88-vdW single point on a slab in our DFT code, with a search for lower electronic states, 3 runs (76 to 81 atoms): 39 to 53 s each on 16 vCPUs (AMD EPYC, Intel Xeon).", "RPBE single point on a slab in our DFT code, with a search for lower electronic states, 3 runs (76 to 81 atoms): 32 to 40 s each on 16 vCPUs (AMD EPYC, Intel Xeon).", "rev-vdW-DF2 force constants of an adsorbate by finite differences in our DFT code (81 atoms): 230 s on 16 vCPUs (AMD EPYC)."]}